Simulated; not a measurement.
{"formula": "LiCr5S8", "space_group": "Cm", "property": "band gap", "method": {"name": "HSE06, without phonons or spin–orbit coupling", "program": "dft", "known_error": "In our tests on 44 magnetic insulators of 3d metals, HSE06 missed the measured gap, mostly an edge of absorption, by 0.7 eV on average, and was usually too wide."}, "notes": ["Whether the gap is direct is judged in the zone of the magnetic cell, which is twice as large as the crystal's primitive cell and folds its bands.", "HSE06 can open a false gap in a magnetic chalcogenide, pnictide or intermetallic compound of V, Cr, Fe, Co or Ni that is really a metal, or make a real gap far too wide: in one of our tests three times the measured one.", "The remaining notes are on the crystal's structure and ground state.", "r²SCAN can choose the wrong magnetic order, or give one to a crystal that really has none."], "structure": {"cell": {"a": 18.013, "b": 3.463, "c": 8.745, "beta": 105.28}, "sites": [["Li", "2a", 0, 0, 0], ["Cr", "2a", 0.0471, 0, 0.3519], ["Cr", "2a", 0.0928, 0, 0.7001], ["Cr", "2a", 0.3879, 0, 0.3666], ["Cr", "2a", 0.6844, 0, 0.0333], ["Cr", "2a", 0.7291, 0, 0.3885], ["S", "2a", 0.1475, 0, 0.2089], ["S", "2a", 0.2154, 0, 0.8795], ["S", "2a", 0.3022, 0, 0.5335], ["S", "2a", 0.4748, 0, 0.1941], ["S", "2a", 0.5593, 0, 0.8552], ["S", "2a", 0.6267, 0, 0.5266], ["S", "2a", 0.8115, 0, 0.2173], ["S", "2a", 0.9637, 0, 0.5193]], "relaxed_in": "r²SCAN", "starting_structure": "a calculated one from the Alexandria database"}, "values": {"band_gap_eV": 2.08, "gap_type": "indirect", "least_direct_gap_eV": 2.25}, "ground_state": {"method": "r²SCAN", "program": "dft", "energy_above_hull_meV_per_atom": 32, "band_gap_eV": 1.33, "magnetic_order": "antiferromagnetic"}, "notes_on_the_results": {"notes": ["The remaining notes are on the crystal's structure and ground state.", "An estimate puts this formula's other structure higher. It rests on a stored DFT result in the DFT code's r²SCAN."]}, "run_times": {"this_property": ["HSE06 single point with band energies (28 atoms, 12 k-points, bands at 7 k-points, spin-polarised): 3.2 min on 16 vCPUs (Intel Xeon)."]}}